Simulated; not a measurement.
{"formula": "ZnSnSbAs", "space_group": "I2_12_12_1", "property": "shifts of the vibrations at Γ with pressure", "method": {"name": "harmonic modes at Γ, from force constants by displacements in r²SCAN+rVV10, in cells with 2% less and more volume, with the shape and atoms relaxed", "program": "The DFT code, with our own scripts for the modes and their slopes", "known_error": "In our only test on a metal, Sb, the slope was nearly twice the measured one, while in 14 insulators without moments, half of 62 measured slopes, all under 10 cm⁻¹ per GPa, were met within 0.4."}, "notes": ["A Grüneisen parameter is −d ln ν/d ln V, and a slope is that times the frequency over the bulk modulus, both at zero pressure and 0 K.", "In our tests, two codes' Grüneisen parameters differed by up to 0.15 for lines above 170 cm⁻¹, and mostly by up to 0.4 for those from 90 to 150, and none under 90 was compared. For a line near 90 cm⁻¹ that pressure softens fast, they were −5.9 and −4.4.", "In our tests on 20 non-magnetic metals in r²SCAN, 1.5 times the k-points along each axis changed the highest line's Grüneisen parameter by 3% or less in 18, and by 10 and 14% in the other two.", "The k-points can move a metal's low modes far: in our tests a denser mesh raised one by half in one metal, and made a large imaginary one real in another.", "The values leave out spin–orbit coupling."], "caution": "Some of these results are doubtful; see the notes after them.", "structure": {"cell": {"a": 6.065, "b": 6.054, "c": 12.178}, "sites": [["Zn", "4c", 0, 0.25, 0.1375], ["Sn", "4c", 0, 0.25, 0.6307], ["Sb", "4b", 0.25, 0.4672, 0], ["As", "4a", 0.2314, 0, 0.25]], "relaxed_in": "r²SCAN+rVV10", "starting_structure": "a calculated one from the Open Quantum Materials Database"}, "values": {"highest_mode_slope_cm-1_per_GPa": 7.0, "highest_mode_gruneisen_parameter": 1.76, "least_gruneisen_parameter_of_modes_from_50_cm-1": -2.2, "modes": [{"frequency_cm-1": 53, "symmetry": "B3", "allowed_in": "Raman and infrared", "gruneisen_parameter": -2.2, "slope_cm-1_per_GPa": -2.1, "kinetic_energy_and_motion": "Sn 33%, Sb 24%, Zn 23%"}, {"frequency_cm-1": 53, "symmetry": "B2", "allowed_in": "Raman and infrared", "gruneisen_parameter": -2.1, "slope_cm-1_per_GPa": -2.0, "kinetic_energy_and_motion": "Sn 29%, Zn 27%, Sb 23%"}, {"frequency_cm-1": 71, "symmetry": "B1", "allowed_in": "Raman and infrared", "gruneisen_parameter": -0.1, "slope_cm-1_per_GPa": -0.2, "kinetic_energy_and_motion": "Sb 34%, Zn 30%, Sn 27%"}, {"frequency_cm-1": 75, "symmetry": "A", "allowed_in": "Raman", "gruneisen_parameter": -0.1, "slope_cm-1_per_GPa": -0.2, "kinetic_energy_and_motion": "Sn 33%, Sb 33%, Zn 25%"}, {"frequency_cm-1": 76, "symmetry": "B3", "allowed_in": "Raman and infrared", "gruneisen_parameter": -0.3, "slope_cm-1_per_GPa": -0.4, "kinetic_energy_and_motion": "Sb 54%, Zn 25%, Sn 21%"}, {"frequency_cm-1": 81, "symmetry": "B2", "allowed_in": "Raman and infrared", "gruneisen_parameter": -0.2, "slope_cm-1_per_GPa": -0.3, "kinetic_energy_and_motion": "As 37%, Sn 35%, Zn 28%"}, {"frequency_cm-1": 155, "symmetry": "B3", "allowed_in": "Raman and infrared", "gruneisen_parameter": 1.7, "slope_cm-1_per_GPa": 4.7, "kinetic_energy_and_motion": "Zn 63%, Sn 36%"}, {"frequency_cm-1": 156, "symmetry": "B1", "allowed_in": "Raman and infrared", "gruneisen_parameter": 1.3, "slope_cm-1_per_GPa": 3.6, "kinetic_energy_and_motion": "Sb 55%, As 35%"}, {"frequency_cm-1": 157, "symmetry": "A", "allowed_in": "Raman", "gruneisen_parameter": 1.3, "slope_cm-1_per_GPa": 3.5, "kinetic_energy_and_motion": "Sb 53%, As 37%"}, {"frequency_cm-1": 160, "symmetry": "B2", "allowed_in": "Raman and infrared", "gruneisen_parameter": 1.2, "slope_cm-1_per_GPa": 3.5, "kinetic_energy_and_motion": "Zn 72%, Sn 28%; stretches Zn–Sb"}, {"frequency_cm-1": 171, "symmetry": "B1", "allowed_in": "Raman and infrared", "gruneisen_parameter": 1.37, "slope_cm-1_per_GPa": 4.2, "kinetic_energy_and_motion": "Sb 59%, As 33%"}, {"frequency_cm-1": 180, "symmetry": "A", "allowed_in": "Raman", "gruneisen_parameter": 1.16, "slope_cm-1_per_GPa": 3.7, "kinetic_energy_and_motion": "Sn 49%, Zn 49%"}, {"frequency_cm-1": 194, "symmetry": "B3", "allowed_in": "Raman and infrared", "gruneisen_parameter": 1.81, "slope_cm-1_per_GPa": 6.3, "kinetic_energy_and_motion": "Zn 46%, Sb 44%; stretches Zn–Sb"}, {"frequency_cm-1": 196, "symmetry": "B3", "allowed_in": "Raman and infrared", "gruneisen_parameter": 1.34, "slope_cm-1_per_GPa": 4.7, "kinetic_energy_and_motion": "Sn 46%, Sb 43%"}, {"frequency_cm-1": 196, "symmetry": "B2", "allowed_in": "Raman and infrared", "gruneisen_parameter": 1.39, "slope_cm-1_per_GPa": 4.9, "kinetic_energy_and_motion": "Sb 43%, Sn 40%"}, {"frequency_cm-1": 209, "symmetry": "B2", "allowed_in": "Raman and infrared", "gruneisen_parameter": 1.47, "slope_cm-1_per_GPa": 5.5, "kinetic_energy_and_motion": "As 61%, Sn 34%"}, {"frequency_cm-1": 210, "symmetry": "B1", "allowed_in": "Raman and infrared", "gruneisen_parameter": 1.26, "slope_cm-1_per_GPa": 4.7, "kinetic_energy_and_motion": "As 60%, Sn 31%"}, {"frequency_cm-1": 213, "symmetry": "A", "allowed_in": "Raman", "gruneisen_parameter": 1.71, "slope_cm-1_per_GPa": 6.5, "kinetic_energy_and_motion": "As 52%, Zn 24%"}, {"frequency_cm-1": 216, "symmetry": "B3", "allowed_in": "Raman and infrared", "gruneisen_parameter": 1.6, "slope_cm-1_per_GPa": 6.2, "kinetic_energy_and_motion": "As 56%, Sn 24%, Zn 18%; stretches Zn–As"}, {"frequency_cm-1": 217, "symmetry": "B2", "allowed_in": "Raman and infrared", "gruneisen_parameter": 2.03, "slope_cm-1_per_GPa": 7.9, "kinetic_energy_and_motion": "As 56%, Zn 39%; stretches Zn–As"}, {"frequency_cm-1": 222, "symmetry": "B1", "allowed_in": "Raman and infrared", "gruneisen_parameter": 1.76, "slope_cm-1_per_GPa": 7.0, "kinetic_energy_and_motion": "Zn 44%, As 44%; stretches Zn–As and Zn–Sb"}], "bulk_modulus_GPa": 56, "percent_change_of_axes_for_1_percent_of_volume": {"a": 0.33, "b": 0.34, "c": 0.33}}, "ground_state": {"method": "r²SCAN+rVV10", "program": "dft", "energy_above_hull_meV_per_atom": 27, "magnetic_order": "none"}, "notes_on_the_results": {"notes": ["If it's really a metal, free electrons largely hide the infrared lines.", "A separate calculation of its harmonic spectrum, by frozen waves, found no imaginary mode at its own wavevectors.", "The remaining notes are on the crystal's structure and ground state.", "The ground state's bands, in r²SCAN+rVV10, touch or overlap only slightly, and that functional can close a real gap."]}, "run_times": {"this_property": ["r²SCAN+rVV10 relaxation in a fixed cell, 6 runs (8 atoms, 432 k-points): from 20 s (1 step) to 56 s (5 steps) on 16 vCPUs (Intel Xeon), summing to 3.9 min.", "r²SCAN+rVV10 finite-difference Γ-point phonons with their ground state, 3 runs (8 atoms, 432 k-points): 17 to 20 min each on 16 vCPUs (Intel Xeon), summing to 56 min.", "Together these used 16 vCPU-hours."]}}